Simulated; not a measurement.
{"formula": "Sr5Ag2Zn", "space_group": "I4/mcm", "property": "surface energy and work function", "of": {"face": "(1 0 1)", "termination": "half a plane of Sr, with Sr at 0.20 Å and Ag at 0.89 Å beneath it as cut"}, "method": {"name": "r²SCAN on a slab", "program": "dft", "known_error": "In our r²SCAN tests on four faces of Fe and Ni, work functions were 0.25 to 1.0 eV too low, and Fe's mean surface energy matched measurement; other magnets' are untested."}, "notes": ["The slab was started in the crystal's magnetic order, and no other was tried at the face.", "The surface stress is rough: in our test on one face of a metal, it went from 0.8 to 1.9 N/m with the mesh and the thickness.", "The cut leaves half of one plane on each side, and a face that ends in a whole plane can have very different values.", "The cut breaks 10.4 Sr–Sr (3.89 to 4.10 Å), 7.8 Sr–Ag (3.39 Å), 6.5 Sr–Zn (3.58 to 3.98 Å) and 1.3 Ag–Ag (2.87 Å) bonds per nm², for the two new faces together.", "The slab is bare and stoichiometric. A learned potential (PET-OMat) chose its cut and starting positions, from which r²SCAN relaxed it. A reconstruction may have been missed, and no other thickness was tried."], "caution": "Some of these results are doubtful; see the notes after them.", "values": {"surface_energy_J_per_m2": 0.5, "work_function_eV": 2.52, "tensile_surface_stress_averaged_over_directions_N_per_m": 0.4, "outer_atoms_move_out_from_slab_middle_A": {"Sr": -0.06}}, "structure": {"cell": {"a": 8.498, "c": 15.936}, "sites": [["Sr", "4c", 0, 0, 0], ["Sr", "16l", 0.1706, 0.6706, 0.1437], ["Ag", "8h", 0.3807, 0.8807, 0], ["Zn", "4a", 0, 0, 0.25]], "relaxed_in": "r²SCAN", "starting_structure": "a calculated one from the Alexandria database", "slab": {"atoms": 64, "thickness_A": 15.0, "surface_cell": {"a": 9.98, "b": 15.62, "gamma": 100.1}}}, "ground_state": {"method": "r²SCAN", "program": "dft", "energy_above_hull_meV_per_atom": 3, "magnetic_order": "ferrimagnetic", "kind_of_order_is_decided_in_this_method": false}, "notes_on_the_results": {"notes": ["Relaxing moves Sr atoms by up to 2.9 Å, so the values are of a face that has rearranged, and may no longer end as it was cut.", "The remaining notes are on the crystal's structure and ground state.", "The magnetic order is undecided, since a rougher run with opposed spins, which are slight within the atomic spheres, ended near or below parallel spins and wasn't followed up. DFT often gives a metal weak moments that the real one lacks, so this one's may not be real."]}, "run_times": {"this_property": ["The learned potential PET-OMat, first guess at the structure, which DFT may not use (16 atoms): 6 s on 4 vCPUs (Intel Xeon).", "The learned potential PET-OMat, screening and relaxations of candidate slabs, 3 runs (at most 96 atoms): from 61 s (1 face) to 5.1 min (13 faces) on 16 vCPUs, summing to 7.2 min.", "r²SCAN relaxation in a fixed cell, 7 runs (spin-polarised, cell with vacuum): from 1.7 min (32 atoms, 25 k-points, 6 steps) to 24 min (64 atoms, 12 k-points, 9 steps) on 16 vCPUs, summing to 54 min.", "r²SCAN single point, 9 runs (spin-polarised): from 2.1 min (16 atoms, 396 k-points) to 26 min (64 atoms, 24 k-points, cell with vacuum) on 16 vCPUs, summing to 72 min.", "Together these used 35 vCPU-hours.", "These runs were for 6 cuts of its faces together."]}}